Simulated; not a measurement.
{"formula": "Y3InN", "space_group": "P6_3/mmc", "property": "orbital make-up of the electronic states", "method": {"name": "r²SCAN, with Löwdin's projections of the states", "program": "our DFT code", "known_error": "In our tests on 61 crystals, our DFT code and VASP agreed within 0.05 eV on a centre and 1 point on a share nine times in ten, but another choice of orbitals often changes a share by 10 to 60% of itself, and typically moves a centre by 0.1 eV, or by 0.3 for an early metal's d and 0.7 for a metal's p."}, "notes": ["Our DFT code projects the states on free atoms' orbitals, made orthogonal by Löwdin's method, and our own script averages over energy, so counts and shares are approximate.", "A shell's centre is the mean energy of the middle 80% of its filled states, over all its element's atoms, and its marks are the means around their 10% and 90% points. Its count includes its share of the bonds, so a formally empty shell has one too.", "What a shell has below the lowest energy that is counted, as in the 2s bands of N, O and F, is left out, so its count can be short.", "Energies are from the Fermi level, and states are counted down to −12 eV, or −17 for In 5s. A shell may have gaps between its marks, so its centre is a mean and needn't be a level. Weight in a distant band can pull a mark far out, and the centre too.", "Densities of states are of both spins, and are converged to about 5%, except beside narrow peaks and in dips. Those at the Fermi level are averaged over about 0.1 eV, so beside a steep edge they take in its tail.", "The rest of the states lies in shells that aren't named, such as most elements' outer s, or in no orbital, as between the atoms. Most metals' empty p shells aren't projected on, so their neighbours' counts and shares take in part of that weight.", "The d shell of Y is wide enough to take in part of the neighbours' states, so its weight in the filled states and at the Fermi level can be too high.", "These states are calculated without spin–orbit coupling, which would split In 5p.", "The remaining notes are on the crystal's structure and ground state.", "r²SCAN can give a metal moments that are too large, or that the real one lacks, and can choose the wrong order."], "caution": "The crystal's structure or ground state is in some doubt; see the notes after the results.", "values": {"filled_shells": {"Y 4d": {"electrons_per_atom": 1.8, "centre_eV": -2.22, "lower_mark_eV": -4.9, "upper_mark_eV": -0.3}, "In 5s": {"electrons_per_atom": 1.2, "centre_eV": -5.7, "lower_mark_eV": -6.4, "upper_mark_eV": -4.1}, "In 5p": {"electrons_per_atom": 2.7, "centre_eV": -1.58, "lower_mark_eV": -2.9, "upper_mark_eV": -0.9}, "N 2p": {"electrons_per_atom": 4.1, "centre_eV": -3.96, "lower_mark_eV": -4.7, "upper_mark_eV": -2.5}}, "states_at_the_fermi_level_per_eV_per_atom": 0.31, "mean_states_per_eV_per_atom_in_ranges_from_the_fermi_level": {"−1.5 to 0 eV": 0.54, "−0.3 to 0 eV": 0.44, "0 to 0.3 eV": 0.38, "0 to 1.5 eV": 0.62}, "shares_at_the_fermi_level_percent": {"Y 4d": 88, "N 2p": 3, "In 5p": 2, "the rest": 7}, "states_at_the_fermi_level_per_eV_per_atom_of_its_element": {"Y 4d": 0.46, "In 5s": 0.002, "In 5p": 0.031, "N 2p": 0.051}}, "structure": {"cell": {"a": 6.754, "c": 5.822}, "sites": [["Y", "6h", 0.8383, 0.6766, 0.25], ["In", "2c", "1/3", "2/3", 0.25], ["N", "2a", 0, 0, 0]], "relaxed_in": "r²SCAN", "starting_structure": "a calculated one from the Alexandria database"}, "ground_state": {"method": "r²SCAN", "program": "our DFT code", "energy_above_hull_meV_per_atom": 77, "magnetic_order": "ferromagnetic", "kind_of_order_is_decided_in_this_method": false}, "notes_on_the_results": {"notes": ["Within 1.5 eV of the Fermi level the density of states, per eV and atom and averaged over about 0.1 eV, is highest (0.98) at the upper end of that range. Within 1.5 eV of the Fermi level it is lowest (0.25) at −0.50 eV.", "The remaining notes are on the crystal's structure and ground state.", "The crystal lies 77 meV per atom above another structure of this formula, one built by analogy with a form of Dy₃InN, in space group Pm-3m.", "The magnetic order is undecided, since a rougher run with opposed spins, which are slight within the atomic spheres, ended near or below parallel spins and wasn't followed up."]}, "run_times": {"this_property": ["Our DFT code, r²SCAN single point with density of states (10 atoms, 6×6×6 k-mesh, 11×11×11 k-mesh for the density of states, spin-polarised): 29 s on 16 vCPUs (AMD EPYC)."]}}